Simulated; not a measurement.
{"film": "Ir", "face": "Ir(211)", "precursor": "Ir(hfac)(CO)2", "co_reactants": ["H2O"], "abbreviations": {"Hhfac": "hexafluoroacetylacetone (enol), C5H2O2F6", "hfac": "hexafluoroacetylacetonate, C5HO2F6"}, "about": "A calculated cycle of thermal atomic layer deposition (ALD), in growth on one face of the film itself, so it says nothing of nucleation on another material. Its values are calculated, and use a measurement only where they say so. The precursor and the process may never have been tried, and volatility wasn't calculated. * marks an adsorbed species, (g) a gas and (s) a solid. Formulas show which atoms are joined, and no multiple bonds.", "caveat": "In rev-vdW-DF2's tests of this slab with Cl, CO and an adatom, a finer k-mesh than the energies' moved an energy of adsorption by up to 0.008 eV (0.4%), a wider cell (where the site was the same) by 0.009 eV (0.5%), and more held layers by 0.02 eV (1.2%), where the percentages are of those energies' mean size.", "series": ["Thermal ALD on Ir(211) with H2O, in which the metal's precursor changes", "Thermal ALD on Ir(211) from Ir(hfac)(CO)2, in which the co-reactant changes", "Thermal ALD from Ir(hfac)(CO)2 and H2O, in which the film or its face changes"], "conditions": "Ir(hfac)(CO)2 at 10 Pa for 2 s, then H2O at 100 Pa for 10 s, each followed by 5 s in vacuum.", "method": {"slab": "The slab was cut from the crystal at rev-vdW-DF2's lattice (a = 3.859 Å), and is 8.5 Å thick, with its lowest 50% of atoms held. It has (111) terraces three atoms wide, between (100) steps.", "dft": "Plane-wave PAW DFT in our DFT code. Each adsorbed fragment and each step was calculated alone on a slab about 11 to 14 Å wide. Learned potentials proposed poses and paths, and rev-vdW-DF2 gave the structures and the adsorbates' harmonic vibrations. r²SCAN+rVV10, optB88-vdW and RPBE are single points on those. optB88-vdW is close kin to rev-vdW-DF2, so their agreement shows little. RPBE has no dispersion, and can leave a molecule unbound on those structures, which acts as a false barrier to its landing, so its kinetics means little for bulky precursors.", "network": "The steps were listed by rule: the loss of each ligand, the scissions of small fragments, chosen transfers of H and of ligands, and the ways to volatile products. A step outside that list may be faster. A metal complex or silane that any of our cycles doses is taken only in the pose in which it lands, even where a step makes it on the face. Some have a form that is lower by 0.2 to about 2 eV, so such a step can be far too slow. A larger ligand breaks down only by the one or two routes that a rough search with the learned potential PET-MAD found easiest, and takes H in one order. That choice matters: for one Ru precursor, adding other cycles' carbon fragments cut the growth 7 to 600 times, and the precursor's own deposition thousands of times.", "rates": "Harmonic transition-state theory, on the adsorbates' own modes less a saddle's lowest, with those under 50 cm⁻¹ raised to that, and ideal gases with their full entropy. There's no tunnelling, and equivalent paths count once. Diffusion and a molecule's landing in its adsorbed state are assumed to have no barrier. An atom joins or leaves a solid, with no barrier, as a bare adatom. On a flat face a lone one usually lies well above the solid, so the last ligand may leave more easily at a real step or island. A metal atom can also do so with one of the face's O, as at a kink, and in a further run with one halogen. Either can give etching, which may or may not be real. Where DFT's layers of a compound film's own elements, or of Al or Zn, gather into islands, atoms also pass straight between those and the solids, which can speed etching as well as growth, though a step's values are a lone adatom's. Other atoms first have to leave theirs.", "simulation": "Our own mean-field rate equations, with 15 sites a nm² and nothing fitted to measurements, ran from the clean face for up to 100 cycles. Residues can go on building up for thousands, so even a growth that isn't marked as still changing may later fall, or stop. By-products never return, one with a metal, Si or B but no C or H leaves no faster than its vapour pressure in that functional allows (where it isn't also a reactant, and the calculated solids and 100 Pa of O2 can make it up; RPBE's is often many powers of ten above the others', and can give false etching), and the face keeps its structure. In a cycle, residues stay on top and block the face, and a solid that their chemical potentials favour is only noted. The precursor was also run by itself, on the steps that all its cycles on this face share, and once more with its metal's carbides, nitrides, oxides and phosphides free to grow and one atomic layer of the film within reach. Any carbon of its own can also become graphite, with no barrier, in a third such run, and in no other. In those three its own O, and its N except on a nitride, are crowded as its other fragments are. No other solid has a surface of its own, so the model can miss the growth of an oxide that ends a real window. The cycles ended sooner only where they repeated exactly, or were very slow to integrate. Any others are marked as still changing if their deposit varied by over 5% plus 0.005 atoms a nm² in the last 30, unless they swing. A swing's mean can depend on the time steps. Bare foreign adatoms that are under 1e-20 a site name no solid, unless the face also holds islands of them, or bare carbon chains.", "crowding": "A fragment's binding weakens as in DFT's layers of it, or of one with the same two or more atoms other than H, and steeply beyond the densest, which a small cell can make too sharp for a large ligand. Any other, and NH3, is raised by the layer's spreading pressure times its van der Waals footprint, and if it's volatile by at most its binding. Any attraction in DFT's layers is left out, unless single atoms gather into islands. A gas with a calculated vapour pressure counts as volatile above 1e-4 Pa, a sharp switch that can itself start or stop the growth. Only this cycle's own layers lend their curves, so another cycle on this face may crowd the same fragment differently. A molecule that may lie on top of the layer takes almost no room, so one that evaporates slowly can pile up past a layer. A metal complex's saddle is raised as its reactants are, and any other by the mean of its two sides. There are no hydrogen bonds between unlike species, so NH3 and H2O are hindered too much. In 5678 of our rev-vdW-DF2 calculations of a fragment or a saddle in a layer of another, made after this rule was chosen, the mean rise was 0.52 eV, and 0.80 eV by this rule, whose mean error was 0.50 eV (77% of the rises' mean size). 40% of those layers were of O, CO, Cl or F, and 75% on pure metals. A full layer can jam, since a step's products need their whole size in it, which can give a false lack of growth. Growth can be very sensitive to those sizes: making one residue 7% smaller cut one cycle's a hundredfold, and giving fragments that differ only in H their own sizes, in place of one, moved some onsets by over 200 K, in several functionals alike. The model also assumes that H crowds only H, that bare metal atoms crowd only each other, that a co-reactant's own O, N, halogen, Si, B, Al or Zn species crowd only each other (but for O beside a halide or oxide precursor), and that all the rest crowd each other. In DFT's layers those groups do crowd each other. The assumption stands in for a real layer's defects and for reactions on top of it, so the groups' amounts can add up to more than a real face holds. One further run has a single group. Where a layer was calculated in two cells, and its lone fragment binds more strongly in the wider one than in the narrower, that gain is left out, as is any smaller repulsion."}, "checks_against_measurements": ["This model missed our pass mark against published processes (70% of each outcome right, and temperatures within 50 K, better than guessing their median and 75% in order). So did an earlier version, whose cases guided its changes. It ran at its own doses, on flat faces, and is fitted to no case, but wasn't built blind to any. Growth counted, self-limited or not, at any temperature that the paper tried, unless one foreign solid stayed favoured. The figures are rev-vdW-DF2's. Its new cases are too few for a pass. Of 6 processes that grew the metal, it grew it in 3, but all of those are just old cases with one more dose. In 6 that grew an oxide or a nitride, it grew no metal, but nothing else either. For 7 precursors, its temperatures of decomposition were a mean 219 K from the published ones (42% of the absolute temperature; +162 K with its sign), or 120 K (23%; +40 K) if their carbon can become graphite, against 85 K for guessing their median. Many of the published ones are only upper bounds, and one is disputed. On the old cases, which are no test of the changes, it grew the metal in 19 of the 24 that did (RPBE in 4, and rev-vdW-DF2 in 2 if every adsorbate crowds every other), and wrongly in 3 of the 11 that didn't. It was off by 78 K (16%; +58 K) in 18 lowest reported temperatures of growth, against 47 K for guessing, and by 267 K (50%; +255 K) in 8 of decomposition, or 126 K (24%; +37 K) with graphite, against 86 K. Temperatures outside 50 to 650 °C count as those ends, and without graphite 9 of the 15 precursors didn't decompose below 650 °C. Most of the processes that grew the metal burn the ligands of Ru, Rh or Ir, and none confirms the model's growth from a chloride, or of a silicide or an aluminide.", "Against the tabulated enthalpies of 26 whole reactions of 12 precursors (halides, carbonyls and RuO₄), for each molecule of precursor, the mean absolute error was 1.57 eV (47% of the mean size) in rev-vdW-DF2, 1.59 (47%) in r²SCAN+rVV10, 1.94 (57%) in optB88-vdW and 1.76 (52%) in RPBE. Every one was too far uphill in every method, so the methods' spread doesn't show this error. VASP repeated three of them in all but RPBE, and was a further 0.05 to 0.36 eV uphill (2% to 13% of the error). In rev-vdW-DF2, 93 differences between them of over 0.3 eV (5.1 on average) were 15% off, and 95% had the right sign. So rev-vdW-DF2 missed our pass mark (0.5 eV and 15%). For 3 that burn two precursors' ligands, the mean absolute error was 5.53 eV (8.9% of the mean size) in rev-vdW-DF2, 4.46 (7.1%) in r²SCAN+rVV10, 5.67 (9.1%) in optB88-vdW and 4.88 (7.8%) in RPBE. So rev-vdW-DF2 missed our pass mark (the same).", "Against 15 barriers of small molecules on Ru, Rh, Ir and NiAl, derived from measurements (three are those of functionals that match molecular beams, one of them RPBE), the mean absolute error was 0.41 eV (46% of the mean size) in rev-vdW-DF2, 0.50 (55%) in r²SCAN+rVV10, 0.35 (39%) in optB88-vdW and 0.16 (18%) in RPBE. On average rev-vdW-DF2 put the 7 from the gas 0.56 eV (77%) too low, the 5 splittings on the surface 0.29 eV (31%) too low and the 3 recombinations 0.28 eV (22%) too high. In rev-vdW-DF2, 29 differences between them of over 0.2 eV (0.87 on average) were 58% off, and 86% had the right sign. So rev-vdW-DF2 missed our pass mark (0.2 eV and 25%, with differences under 50% off and 85% right in sign). RPBE met it. Trends between faces are barely tested. No measured case had a halogen, a precursor or a large ligand, or was on Mo or a silicide.", "Against 9 binding energies of H, O and small molecules on Ru, Rh and Ir, derived from measurements, the mean absolute error was 0.33 eV (29% of the mean size) in rev-vdW-DF2, 0.49 (43%) in r²SCAN+rVV10, 0.33 (29%) in optB88-vdW and 0.29 (25%) in RPBE. In rev-vdW-DF2, all of them were too strong. RPBE's error is mostly that of NH₃ and two alkanes, which it binds too weakly or not at all. In rev-vdW-DF2, 7 differences between them of over 0.2 eV (0.61 on average) were 25% off, and 100% had the right sign. So rev-vdW-DF2 missed our pass mark (0.2 eV and 25%, with differences under 50% off and 85% right in sign). Trends between faces are barely tested. No measured case had a halogen, a precursor or a large ligand, or was on Mo or a compound."], "this_network": {"fragments": 59, "steps": {"with a saddle": 85, "with no saddle on their lowest proposed path": 2, "with an estimated top": 1, "dropped, since a fragment of theirs falls apart by itself": 1}, "layers": 12}, "how_steps_are_given": "Each functional's list is the reaction energy and the barrier (electronic, in eV), and log10 of the rate constant per second at 200, 300 and 400 °C. All are for the bare face, and count from reactants that lie apart, so crowding changes them. A rate is the constant times each reactant's coverage, and a landing's is for one site at its dose's pressure. The bonds and the prefactor are rev-vdW-DF2's, and the prefactor goes with the electronic barrier at 300 °C. The lists of fastest steps rank only scissions, chosen transfers and desorption, and not additions or most other reverse steps, which may be faster.", "cycle": {"simulation": "rev-vdW-DF2's at 325 °C", "outcome": "self-limited growth", "its last cycle's balance for each Ir atom, to two figures, without traces but with side reactions, which an endless supply of gas can make huge": "Ir(hfac)(CO)2(g) + 5.1 H2O(g) → Ir(s) + 0.87 CF3CHO(g) + 3 CO2(g) + 2.2 CO(g) + 3.5 H2(g) + 3.4 HF(g)", "route": "One closed route along that cycle's net flows, for one unit of Ir. Others run beside it, so its net reaction needn't be the balance.", "net": {"reaction": "Ir(hfac)(CO)2(g) + 4 H2O(g) → Ir(s) + CF3CHO(g) + 2 CO2(g) + 3 CO(g) + 5/2 H2(g) + 3 HF(g)", "electronic energy, and free energy at 200, 300 and 400 °C with each gas at 1 bar, in eV": {"rev-vdW-DF2": [2.85, -2.41, -3.34, -4.27], "r²SCAN+rVV10": [3.51, -1.75, -2.68, -3.61], "optB88-vdW": [2.71, -2.56, -3.49, -4.42], "RPBE": [1.93, -3.33, -4.26, -5.19]}, "agreement": "The functionals agree on the sign at 300 °C, where they differ by up to 1.58 eV, or 46% of its mean size.", "by_other_methods": {"about": "Enthalpy at 298 K, partly from measurement. The gases and the solid's free atoms are in each method, in Gaussians, with rev-vdW-DF2's vibrations. The atoms condense by their elements' measured enthalpies of sublimation (CRC Handbook, 2000), and a compound forms from its elements in rev-vdW-DF2. It has no spin–orbit coupling, whose lowering of a heavy atom would put deposition further downhill. No rate or simulation uses it. Against the tabulated enthalpies of 12 reductions of gaseous halides and oxides by H₂, the mean absolute error was 0.46 eV (20% of the mean size) in ωB97M-V, 0.55 (23%) in ωB97M(2) and 0.35 (15%) in CCSD(T). So ωB97M-V missed our pass mark (0.5 eV and 15%). On the 26 reactions by which the slabs' methods were checked, the mean absolute error was 0.72 eV (21% of the mean size) in ωB97M-V, 0.85 (25%) in ωB97M(2) and 0.32 (9.4%) in CCSD(T). On the 3 that burn ligands, the mean absolute error was 1.68 eV (2.7% of the mean size) in ωB97M-V, 1.68 (2.7%) in ωB97M(2) and 0.32 (2.1%) in CCSD(T) (on the 1 that gave a value). No scored case had Rh or Ir.", "enthalpy_at_25_°C_eV": {"CCSD(T)": 1.61, "ωB97M-V": 1.6, "ωB97M(2)": 2.06}}}, "doses": [{"dose": "Ir(hfac)(CO)2", "sum": "Ir(hfac)(CO)2(g) + O* → Ir(s) + CF3CHO(g) + CF3CO* + 3 CO(g)", "steps": [{"step": "Ir(hfac)(CO)2(g) → Ir(hfac)(CO)2*", "rev-vdW-DF2": [-4.2, 0.0, 3.6, 3.5, 3.5], "r²SCAN+rVV10": [-5.01, 0.0, 3.6, 3.5, 3.5], "optB88-vdW": [-4.12, 0.0, 3.6, 3.5, 3.5], "RPBE": [-1.64, 0.0, 3.6, 3.5, 3.5]}, {"step": "Ir(hfac)(CO)2* → Ir(CO)2* + hfac*", "rev-vdW-DF2": [-0.79, 0.31, 9.7, 10.3, 10.8], "r²SCAN+rVV10": [-0.79, 0.34, 9.4, 10.0, 10.5], "optB88-vdW": [-0.74, 0.26, 10.2, 10.8, 11.1], "RPBE": [-1.18, 0.08, 12.2, 12.4, 12.5], "bonds_at_the_saddle": "Ir–O 3.08 Å", "log10_prefactor": 13.0}, {"step": "hfac* → CHC(CF3)O* + CF3CO*", "rev-vdW-DF2": [-0.48, 0.61, 7.0, 8.1, 8.9], "r²SCAN+rVV10": [-0.49, 0.65, 6.6, 7.7, 8.6], "optB88-vdW": [-0.47, 0.59, 7.2, 8.3, 9.0], "RPBE": [-0.75, 0.59, 7.1, 8.2, 9.0], "bonds_at_the_saddle": "C–C 2.08 Å", "log10_prefactor": 13.4}, {"step": "CHC(CF3)O* → CF3CO* + CH*", "rev-vdW-DF2": [-0.52, 0.89, 4.3, 5.9, 7.0], "r²SCAN+rVV10": [-0.63, 0.89, 4.3, 5.8, 6.9], "optB88-vdW": [-0.47, 0.96, 3.5, 5.2, 6.4], "RPBE": [-0.51, 1.02, 2.9, 4.7, 5.9], "bonds_at_the_saddle": "C–C 1.81 Å", "log10_prefactor": 13.7}, {"step": "Ir(CO)2* → Ir(CO)* + CO*", "rev-vdW-DF2": [-0.34, 0.08, 12.1, 12.2, 12.3], "r²SCAN+rVV10": [-0.41, 0.05, 12.3, 12.4, 12.5], "optB88-vdW": [-0.35, 0.06, 12.2, 12.3, 12.4], "RPBE": [-0.48, 0.05, 12.4, 12.5, 12.5], "bonds_at_the_saddle": "Ir–C 2.37 Å", "log10_prefactor": 12.9}, {"step": "Ir(CO)* → Ir* + CO*", "rev-vdW-DF2": [-0.03, 0.45, 8.0, 8.8, 9.3], "r²SCAN+rVV10": [-0.07, 0.46, 7.9, 8.7, 9.3], "optB88-vdW": [-0.03, 0.46, 7.8, 8.6, 9.2], "RPBE": [-0.01, 0.52, 7.1, 8.1, 8.8], "bonds_at_the_saddle": "Ir–C 2.41 Å", "log10_prefactor": 12.7}, {"step": "CH* → C* + H*", "rev-vdW-DF2": [0.05, 0.94, 4.4, 6.0, 7.1], "r²SCAN+rVV10": [-0.08, 0.89, 4.9, 6.4, 7.4], "optB88-vdW": [0.09, 0.99, 3.9, 5.5, 6.7], "RPBE": [0.12, 0.99, 3.9, 5.5, 6.7], "bonds_at_the_saddle": "C–H 1.51 Å", "log10_prefactor": 14.2}, {"step": "CF3CO* + H* → CF3CHO*", "rev-vdW-DF2": [0.56, 0.82, 4.2, 5.7, 6.8], "r²SCAN+rVV10": [0.65, 0.85, 3.8, 5.4, 6.5], "optB88-vdW": [0.49, 0.82, 4.1, 5.6, 6.7], "RPBE": [0.64, 0.9, 3.2, 4.9, 6.1], "bonds_at_the_saddle": "C–H 1.44 Å", "log10_prefactor": 12.9}, {"step": "CF3CHO* → CF3CHO(g)", "rev-vdW-DF2": [1.89, 1.89, -1.5, 1.9, 4.2], "r²SCAN+rVV10": [2.22, 2.22, -5.0, -1.0, 1.7], "optB88-vdW": [1.92, 1.92, -1.7, 1.7, 4.0], "RPBE": [1.03, 1.03, 7.7, 9.5, 10.7], "log10_prefactor": 18.5}, {"step": "C* + O* → CO*", "rev-vdW-DF2": [-0.77, 1.3, -0.9, 1.5, 3.2], "r²SCAN+rVV10": [-0.7, 1.4, -1.9, 0.7, 2.5], "optB88-vdW": [-0.83, 1.34, -1.3, 1.1, 2.9], "RPBE": [-1.08, 1.45, -2.5, 0.2, 2.1], "bonds_at_the_saddle": "C–O 1.97 Å", "log10_prefactor": 13.0}, {"step": "CO* → CO(g)", "times": "3", "rev-vdW-DF2": [2.45, 2.45, -9.7, -5.3, -2.3], "r²SCAN+rVV10": [2.71, 2.71, -12.5, -7.6, -4.2], "optB88-vdW": [2.4, 2.4, -9.1, -4.8, -1.9], "RPBE": [2.14, 2.14, -6.4, -2.6, 0.1], "log10_prefactor": 16.2}, {"step": "Ir* → Ir(s)", "reaction_energy_eV": {"rev-vdW-DF2": -0.52, "r²SCAN+rVV10": -0.51, "optB88-vdW": -0.49, "RPBE": -0.47}}]}, {"dose": "H2O", "sum": "CF3CO* + 4 H2O(g) → 2 CO2(g) + 5/2 H2(g) + 3 HF(g) + O*", "steps": [{"step": "CF3CO* → CF2CO* + F*", "rev-vdW-DF2": [-0.2, 1.14, 1.5, 3.5, 5.0], "r²SCAN+rVV10": [-0.41, 1.23, 0.5, 2.8, 4.3], "optB88-vdW": [-0.12, 1.12, 1.7, 3.7, 5.2], "RPBE": [0.47, 1.28, 0.0, 2.3, 3.9], "bonds_at_the_saddle": "C–F 2.07 Å", "log10_prefactor": 13.6}, {"step": "CF2CO* → CF2* + CO*", "rev-vdW-DF2": [-1.67, 0.18, 13.0, 13.1, 13.1], "r²SCAN+rVV10": [-1.66, 0.35, 11.3, 11.9, 12.4], "optB88-vdW": [-1.76, 0.07, 13.0, 13.1, 13.1], "RPBE": [-2.33, 0.0, 13.0, 13.1, 13.1], "bonds_at_the_saddle": "C–C 1.80 Å", "log10_prefactor": 14.6}, {"step": "CF2* → CF* + F*", "rev-vdW-DF2": [-0.61, 0.67, 5.7, 6.9, 7.7], "r²SCAN+rVV10": [-0.72, 0.68, 5.6, 6.8, 7.7], "optB88-vdW": [-0.59, 0.66, 5.8, 7.0, 7.8], "RPBE": [-0.51, 0.76, 4.8, 6.1, 7.1], "bonds_at_the_saddle": "C–F 1.78 Å", "log10_prefactor": 12.8}, {"step": "H2O(g) → H2O*", "times": "4", "rev-vdW-DF2": [-0.72, 0.0, 5.3, 5.2, 5.2], "r²SCAN+rVV10": [-0.9, 0.0, 5.3, 5.2, 5.2], "optB88-vdW": [-0.71, 0.0, 5.3, 5.2, 5.2], "RPBE": [-0.29, 0.0, 5.3, 5.2, 5.2]}, {"step": "CF* → C* + F*", "rev-vdW-DF2": [-0.16, 1.04, 2.5, 4.4, 5.7], "r²SCAN+rVV10": [-0.34, 1.03, 2.6, 4.5, 5.8], "optB88-vdW": [-0.21, 1.07, 2.2, 4.1, 5.5], "RPBE": [-0.08, 1.22, 0.6, 2.8, 4.3], "bonds_at_the_saddle": "C–F 1.88 Å", "log10_prefactor": 13.5}, {"step": "CO2* → CO2(g)", "times": "2", "rev-vdW-DF2": [0.62, 0.62, 9.2, 10.3, 11.0], "r²SCAN+rVV10": [0.79, 0.79, 7.4, 8.8, 9.7], "optB88-vdW": [0.61, 0.61, 9.3, 10.3, 11.1], "RPBE": [0.07, 0.07, 13.0, 13.1, 13.1], "log10_prefactor": 15.7}, {"step": "H2* → H2(g)", "times": "5/2", "rev-vdW-DF2": [0.06, 0.06, 11.6, 11.6, 11.5], "r²SCAN+rVV10": [0.07, 0.07, 11.5, 11.5, 11.4], "optB88-vdW": [0.07, 0.07, 11.4, 11.4, 11.4], "RPBE": [-0.02, 0.0, 12.4, 12.2, 12.1], "log10_prefactor": 12.1}, {"step": "OH* + F* → HF* + O*", "times": "3", "rev-vdW-DF2": [0.56, 0.6, 6.8, 7.8, 8.4], "r²SCAN+rVV10": [0.73, 0.74, 5.3, 6.5, 7.4], "optB88-vdW": [0.58, 0.62, 6.6, 7.6, 8.3], "RPBE": [0.45, 0.65, 6.3, 7.4, 8.1], "bonds_at_the_saddle": "F–H 1.09 Å, H–O 1.32 Å", "log10_prefactor": 13.1}, {"step": "HF* → HF(g)", "times": "3", "rev-vdW-DF2": [0.28, 0.28, 11.3, 11.7, 12.0], "r²SCAN+rVV10": [0.39, 0.39, 10.1, 10.7, 11.1], "optB88-vdW": [0.29, 0.29, 11.2, 11.6, 11.9], "RPBE": [0.02, 0.02, 13.0, 13.1, 13.1], "log10_prefactor": 14.2}, {"step": "H2O* + O* → 2 OH*", "times": "4", "rev-vdW-DF2": [-0.44, 0.33, 9.3, 9.7, 10.0], "r²SCAN+rVV10": [-0.52, 0.4, 8.5, 9.1, 9.4], "optB88-vdW": [-0.45, 0.33, 9.2, 9.6, 9.9], "RPBE": [-0.38, 0.28, 9.8, 10.1, 10.3], "bonds_at_the_saddle": "O–H 1.16 Å, H–O 1.27 Å", "log10_prefactor": 12.6}, {"step": "OH* → H* + O*", "times": "5", "rev-vdW-DF2": [-0.29, 0.95, 4.5, 5.9, 7.0], "r²SCAN+rVV10": [-0.32, 0.99, 4.1, 5.6, 6.7], "optB88-vdW": [-0.26, 1.01, 3.9, 5.4, 6.5], "RPBE": [-0.27, 1.06, 3.2, 4.9, 6.1], "bonds_at_the_saddle": "O–H 1.39 Å", "log10_prefactor": 14.3}, {"step": "C* + O* → CO*", "values": "as above"}, {"step": "CO* + O* → CO2*", "times": "2", "rev-vdW-DF2": [1.27, 1.66, -5.4, -2.3, -0.1], "r²SCAN+rVV10": [1.4, 1.81, -7.0, -3.6, -1.3], "optB88-vdW": [1.28, 1.67, -5.5, -2.4, -0.2], "RPBE": [1.3, 1.84, -7.3, -3.9, -1.5], "bonds_at_the_saddle": "C–O 1.68 Å", "log10_prefactor": 12.3}, {"step": "2 H* → H2*, with no saddle by assumption", "times": "5/2", "note": "Many starts of H2* fell apart as they relaxed on the learned potential PET-MAD, so the simulation lets it split and rejoin with no saddle, beside any path that has one. DFT didn't test that.", "reaction_energy_eV": {"rev-vdW-DF2": 1.48, "r²SCAN+rVV10": 1.76, "optB88-vdW": 1.35, "RPBE": 1.31}}]}]}, "competing_reactions": {"fastest_steps_of_each_reactant_and_ligand": {"Ir(hfac)(CO)2*": [{"step": "Ir(hfac)(CO)2* → Ir(hfac)(CO)* + CO*", "rev-vdW-DF2": [-0.77, 0.02, 12.7, 12.8, 12.8], "r²SCAN+rVV10": [-0.87, 0.01, 12.8, 12.8, 12.8], "optB88-vdW": [-0.74, 0.01, 12.8, 12.8, 12.8], "RPBE": [-0.8, 0.0, 12.9, 12.9, 12.9], "bonds_at_the_saddle": "Ir–C 2.30 Å", "log10_prefactor": 12.9}, {"step": "Ir(hfac)(CO)2* → Ir(CO)2* + hfac*", "values": "as above"}, {"step": "Ir(hfac)(CO)2* + H* → Ir(CO)2* + Hhfac*", "note": "Its top isn't a converged saddle, but is held where a learned potential's was.", "rev-vdW-DF2": [-0.38, 1.29, -0.1, 2.3, 3.9], "r²SCAN+rVV10": [-0.37, 1.4, -1.4, 1.2, 3.1], "optB88-vdW": [-0.34, 1.28, -0.1, 2.3, 4.0], "RPBE": [-0.63, 1.22, 0.6, 2.9, 4.5], "log10_prefactor": 13.6}, {"step": "Ir(hfac)(CO)2* → Ir(hfac)(CO)2(g)", "rev-vdW-DF2": [4.2, 4.2, -26.5, -18.7, -13.3], "r²SCAN+rVV10": [5.01, 5.01, -35.1, -25.8, -19.3], "optB88-vdW": [4.12, 4.12, -25.7, -18.0, -12.7], "RPBE": [1.64, 1.64, 0.7, 3.8, 5.9], "log10_prefactor": 18.2}], "H2O*": [{"step": "hfac* + H2O* → Hhfac* + OH*", "rev-vdW-DF2": [-0.32, 0.21, 9.9, 10.1, 10.2], "r²SCAN+rVV10": [-0.43, 0.2, 10.1, 10.2, 10.3], "optB88-vdW": [-0.32, 0.21, 10.0, 10.1, 10.2], "RPBE": [-0.11, 0.75, 4.1, 5.3, 6.1], "bonds_at_the_saddle": "O–H 1.20 Å, O–H 1.25 Å", "log10_prefactor": 11.9}, {"step": "H2O* + O* → 2 OH*", "values": "as above"}, {"step": "H2O* → H2O(g)", "rev-vdW-DF2": [0.72, 0.72, 7.8, 9.0, 9.7], "r²SCAN+rVV10": [0.9, 0.9, 5.9, 7.4, 8.4], "optB88-vdW": [0.71, 0.71, 8.0, 9.1, 9.8], "RPBE": [0.29, 0.29, 12.4, 12.8, 13.0], "log10_prefactor": 15.3}], "CO*": [{"step": "CO* → CO(g)", "values": "as above"}, {"step": "CO* → C* + O*", "rev-vdW-DF2": [0.77, 2.07, -9.9, -6.1, -3.5], "r²SCAN+rVV10": [0.7, 2.1, -10.2, -6.4, -3.7], "optB88-vdW": [0.83, 2.17, -11.0, -7.0, -4.3], "RPBE": [1.08, 2.54, -14.8, -10.2, -7.0], "bonds_at_the_saddle": "C–O 1.97 Å", "log10_prefactor": 12.1}], "hfac*": [{"step": "hfac* + H2O* → Hhfac* + OH*", "values": "as above"}, {"step": "hfac* → CHC(CF3)O* + CF3CO*", "values": "as above"}, {"step": "hfac* → CF3C(O)CC(CF3)O* + H*", "rev-vdW-DF2": [-0.26, 0.77, 5.7, 7.0, 7.9], "r²SCAN+rVV10": [-0.3, 0.81, 5.4, 6.7, 7.7], "optB88-vdW": [-0.25, 0.8, 5.5, 6.8, 7.7], "RPBE": [-0.39, 0.68, 6.7, 7.8, 8.6], "bonds_at_the_saddle": "C–H 1.44 Å", "log10_prefactor": 13.8}]}, "the_precursor_alone": {"about": "One dose and purge of the precursor on the clean face at 400 °C, in rev-vdW-DF2's simulation.", "gases_given_off_less_taken_up_per_nm2": {"CO(g)": 12, "Ir(hfac)(CO)2(g)": -4.1, "CF3CHO(g)": 3.6, "HF(g)": 0.49, "CF2CO(g)": 0.21}, "left_on_each_nm2": {"CF*": 4.2, "CF2*": 4.2, "F*": 0.17}, "one_of_its_routes": "Ir(hfac)(CO)2(g) → Ir(s) + CF3CHO(g) + 3 CO(g) + CF2* + CF*", "steps": [{"step": "Ir(hfac)(CO)2(g) → Ir(hfac)(CO)2*", "values": "as above"}, {"step": "Ir(hfac)(CO)2* → Ir(hfac)(CO)* + CO*", "values": "as above"}, {"step": "Ir(hfac)(CO)* → Ir(CO)* + hfac*", "note": "Its lowest proposed path had no saddle. Any further barrier is the height of a pose on that path over the lowest one.", "rev-vdW-DF2": [-0.36, 0.26, 11.0, 11.6, 12.0], "r²SCAN+rVV10": [-0.33, 0.28, 10.8, 11.4, 11.9], "optB88-vdW": [-0.35, 0.17, 11.9, 12.4, 12.7], "RPBE": [-0.86, 0.0, 13.0, 13.1, 13.1], "log10_prefactor": 13.9}, {"step": "hfac* → CHC(CF3)O* + CF3CO*", "values": "as above"}, {"step": "CHC(CF3)O* → CF3CO* + CH*", "values": "as above"}, {"step": "CF3CO* → CF2CO* + F*", "values": "as above"}, {"step": "CF2CO* → CF2* + CO*", "values": "as above"}, {"step": "Ir(CO)* → Ir* + CO*", "values": "as above"}, {"step": "CO* → CO(g)", "times": "3", "values": "as above"}, {"step": "CH* → C* + H*", "values": "as above"}, {"step": "CF3CO* + H* → CF3CHO*", "values": "as above"}, {"step": "CF3CHO* → CF3CHO(g)", "values": "as above"}, {"step": "C* + F* → CF*", "rev-vdW-DF2": [0.16, 1.2, 0.4, 2.6, 4.1], "r²SCAN+rVV10": [0.34, 1.38, -1.5, 1.0, 2.8], "optB88-vdW": [0.21, 1.28, -0.4, 1.9, 3.6], "RPBE": [0.08, 1.3, -0.7, 1.7, 3.4], "bonds_at_the_saddle": "C–F 1.88 Å", "log10_prefactor": 13.1}, {"step": "Ir* → Ir(s)", "values": "as above"}]}, "by_thermodynamics": {"about": "Each reactant's most favourable overall reaction by itself or with the film, whatever its rate, among the calculated solids and this network's gases, by rev-vdW-DF2's free energy at 300 °C.", "Ir(hfac)(CO)2": {"reaction": "Ir(hfac)(CO)2(g) → 5/6 IrF6(s) + 1/6 Ir(s) + 5 C(s) + 2 CO2(g) + HF(g)", "electronic energy, and free energy at 200, 300 and 400 °C with each gas at 1 bar, in eV": {"rev-vdW-DF2": [-0.59, -1.8, -2.03, -2.26], "r²SCAN+rVV10": [-0.62, -1.82, -2.05, -2.28], "optB88-vdW": [-0.9, -2.1, -2.33, -2.56], "RPBE": [0.02, -1.19, -1.42, -1.65]}, "agreement": "The functionals agree on the sign at 300 °C, where they differ by up to 0.91 eV, or 46% of its mean size."}, "H2O": "none"}, "decomposition_in_the_gas": {"method": "Single points in Gaussian bases in our DFT code, on PBE0-D3(BJ) structures, for the single steps that a search with the learned potential OrbMol-v2 found likeliest. Saddles have transition-state theory's rates, and bonds that break without one a ceiling, from rejoining at every collision. The rates are for 10 Pa of the vapour in 100 Pa of N2, and are forward ones alone, so less is lost where the products rejoin. Surfaces, chains and routes of several steps aren't counted, and can be far faster. Against 5 measured rates of silanes' and aluminium alkyls' eliminations at high pressure, the rates were off by a mean factor of 18.1 in ωB97M-V, 19.8 in PBE0-D3(BJ) and 86.0 in r²SCAN-D4. As free-energy barriers, in ωB97M-V, 8 differences between them of over 0.2 eV (0.68 on average) were 29% off, and 100% had the right sign. So ωB97M-V missed our pass mark (tenfold, with differences under 50% off and 85% right in sign). No transition metal's rate was checked, nor the slowing at low pressure. These rates aren't in the simulation.", "Ir(hfac)(CO)2": {"fastest_at_400_°C": "Ir(hfac)(CO)2 → Ir(hfac)(CO) + CO", "log10 of a ceiling on the calculated channels' forward rate per second at 200, 300 and 400 °C": {"ωB97M-V": [-11.9, -6.6, -2.9], "PBE0-D3(BJ)": [-14.6, -9.0, -4.9], "r²SCAN-D4": [-12.3, -7.7, -4.5], "ωB97M(2)": [-13.8, -8.2, -4.3], "CCSD(T)": [-13.0, -7.5, -3.6]}}, "H2O": {"fastest_at_400_°C": "H2O → OH + H", "log10 of a ceiling on the calculated channels' forward rate per second at 200, 300 and 400 °C": {"ωB97M-V": [-45.4, -36.0, -29.4], "PBE0-D3(BJ)": [-44.1, -35.0, -28.5], "r²SCAN-D4": [-44.1, -34.9, -28.5], "ωB97M(2)": [-45.7, -36.3, -29.6], "CCSD(T)": [-45.7, -36.3, -29.6]}}}}, "simulated_growth": {"about": "Simulated every 25 °C. Growth is the metal's atoms a nm² in the last cycle, and counts from 0.15. It's unlimited, as in chemical vapour deposition, if it's over 30 or if a dose of the precursor by itself still deposits over a quarter as much after 200 to 1,900 s of it, on the shared steps, which lack any traps or routes that this cycle's add. That deposit may then still be changing, by tenfold or more. What one reactant deposits otherwise is named at about that share, and etching is a net loss of the metal. Such rates assume an endless supply of gas. Self-limited growth needn't be saturated, since the cycle may clear the residues that stop a reactant by itself. A window is where growth is self-limited, the metal's share of the deposit is within 9 at.% of the film's, the precursor doesn't go on depositing with its residues, and no foreign solid is named. One is named only if it's favoured at the end of every dose (in unlimited growth, of the precursor's), among the elements and the incomplete set of compounds, nearly all binary, that were calculated. The face also has to hold over one atom a nm² of each of its foreign elements, even if only in whole ligands, so a solid may be favoured within a window too. Of several, the one that gains most for each of its atoms is named, though another may be more stable. All four functionals put every checked deposition from a halide, a carbonyl or RuO4 too far uphill, by about half of its enthalpy's mean size, so a lack of growth, or etching, may be false even where they agree.", "doubt": "In the model all sites are alike, and each fragment and top has the best place that was found, so on this face every site can act as the step's edge, and the terraces have no paths of their own. As the precursor lands, a ligand already lets go of much of its hold on the metal, so its binding includes that, and its first barriers aren't those of the whole molecule. Whether a search finds such a form is partly chance, and can make similar precursors' binding differ by over 2 eV. The precursor's carbon has no sink in the model's main runs, so any that stays shuts the face, and limits the growth by assumption. A lack of deposition by the precursor alone, or a window's upper end, is therefore no sign that it's stable. In the other limit, if its carbon can also become graphite with no barrier, which may be too easy, the precursor alone still stops up to 650 °C in rev-vdW-DF2. Other residues, or fragments that don't reach bare C, can still shut the face, so that is no sign of stability either.", "rev-vdW-DF2": {"outcomes": {"50 to 125 °C": "no growth of Ir, with solid C favoured", "150 to 200 °C": "self-limited growth, with solid C favoured", "225 to 650 °C": "self-limited growth"}, "°C": [100, 150, 200, 250, 300, 350, 400], "Ir in a cycle": [0.016, 0.89, 1.5, 3.7, 4.0, 3.8, 3.6], "Ir from the precursor alone, with no sink for its carbon": [0, 0, 0, 0, 0, 0, 0], "Ir from the precursor alone, if its residues can form solids, and its carbon graphite, with no barrier": [0, 0, 0, 0, 0, 0, 0], "still_changing_in_the_last_cycle": "100 to 125 °C", "earlier_cycles_that_did_grow_where_the_last_doesn't,_if_ten_or_more": {"75 °C": 10, "125 °C": 62}, "C left in broken ligands by its first dose": [8.4, 11, 11, 11, 12, 10, 8.4], "at_125_°C_where_the_cycles_give_no_growth": {"left_on_each_nm2": {"H*": 4.5, "CC(CF3)O*": 3.8, "O*": 3.6, "CF*": 0.3}, "most_limiting_step": "CO* + O* → CO2*, in the dose and purge of H2O. Its barrier on the bare face is 1.66 eV. Made ten times faster both ways, it raises the growth a few cycles later from 0.098 to 0.21, the most of 17 tried that pile up no residue. Over the last 20 of 200 more cycles the mean growth is 0.11 with that haste, and 0.058 without."}}, "r²SCAN+rVV10": {"outcomes": {"50 to 150 °C": "no growth of Ir, with solid C favoured", "175 to 225 °C": "self-limited growth, with solid C favoured", "250 to 650 °C": "self-limited growth"}, "°C": [100, 150, 200, 250, 300, 350, 400], "Ir in a cycle": [0, 0.094, 1.7, 4.9, 5.0, 4.0, 3.8], "Ir from the precursor alone, with no sink for its carbon": [0, 0, 0.023, 0, 0, 0, 0], "Ir from the precursor alone, if its residues can form solids, and its carbon graphite, with no barrier": [0, 0, 0.015, 0, 0, 0, 0], "still_changing_in_the_last_cycle": "75, 150 and 200 °C", "earlier_cycles_that_did_grow_where_the_last_doesn't,_if_ten_or_more": {"150 °C": 35}, "C left in broken ligands by its first dose": [8.4, 8.8, 12, 11, 12, 12, 10], "at_150_°C_where_the_cycles_give_no_growth": {"left_on_each_nm2": {"O*": 3.7, "CC(CF3)O*": 3.0, "H*": 2.1, "CHC(CF3)O*": 1.1}, "most_limiting_step": "CO* + O* → CO2*, in the dose and purge of H2O. Its barrier on the bare face is 1.81 eV. Made ten times faster both ways, it raises the growth a few cycles later from 0.09 to 0.3, the most of 17 tried that pile up no residue. Over the last 20 of 200 more cycles the mean growth is 0.22 with that haste, and 0.051 without."}}, "optB88-vdW": {"outcomes": {"50 to 150 °C": "no growth of Ir, with solid C favoured", "175 °C": "self-limited growth, with solid C favoured", "200 to 650 °C": "self-limited growth"}, "°C": [100, 150, 200, 250, 300, 350, 400], "Ir in a cycle": [0, 0.093, 2.9, 2.9, 3.2, 3.4, 3.4], "Ir from the precursor alone, with no sink for its carbon": [0, 0, 0, 0, 0, 0, 0], "Ir from the precursor alone, if its residues can form solids, and its carbon graphite, with no barrier": [0, 0, 0, 0, 0, 0, 0], "still_changing_in_the_last_cycle": "150 to 175 °C", "earlier_cycles_that_did_grow_where_the_last_doesn't,_if_ten_or_more": {"150 °C": 71}, "C left in broken ligands by its first dose": [8.4, 12, 11, 10, 10, 8.2, 8.3], "at_150_°C_where_the_cycles_give_no_growth": {"left_on_each_nm2": {"O*": 3.6, "CC(CF3)O*": 2.5, "CHC(CF3)O*": 1.8, "H*": 1.3}, "most_limiting_step": "CHC(CF3)O* → CF3CO* + CH*, in the dose and purge of H2O. Its barrier on the bare face is 0.96 eV. Made ten times faster both ways, it raises the growth a few cycles later from 0.089 to 0.78, the most of 15 tried that pile up no residue. Over the last 20 of 200 more cycles the mean growth is 0.56 with that haste, and 0.11 without."}}, "RPBE": {"outcomes": {"50 to 150 °C": "no growth of Ir, with solid C favoured", "175 to 250 °C": "self-limited growth, with solid C favoured", "275 to 650 °C": "self-limited growth"}, "°C": [100, 150, 200, 250, 300, 350, 400], "Ir in a cycle": [0, 0.065, 1.1, 2.3, 3.3, 3.2, 2.7], "Ir from the precursor alone, with no sink for its carbon": [0, 0.023, 0, 0, 0, 0, 0], "Ir from the precursor alone, if its residues can form solids, and its carbon graphite, with no barrier": [0, 0.011, 0, 0, 0, 0, 0], "still_changing_in_the_last_cycle": "75 and 150 °C", "earlier_cycles_that_did_grow_where_the_last_doesn't,_if_ten_or_more": {"150 °C": 29}, "C left in broken ligands by its first dose": [7.0, 11, 8.8, 10, 8.4, 6.4, 6.4], "at_150_°C_where_the_cycles_give_no_growth": {"left_on_each_nm2": {"O*": 3.6, "C2*": 2.6, "CHC*": 1.6, "CHC(CF3)O*": 0.74}, "most_limiting_step": "None was confirmed. Making CHC(CF3)O* → CF3CO* + CH* ten times faster both ways raises the growth a few cycles later from 0.063 to 0.12, the most of 15 tried that pile up no residue, but that gain fades. Over the last 20 of 200 more cycles the mean growth is 0.057 with that haste, and 0.055 without. No other step was followed so long."}}, "rev-vdW-DF2, if every adsorbate crowds every other": {"50 to 225 °C": "no growth of Ir, with solid C favoured", "250 to 300 °C": "self-limited growth, with solid C favoured", "325 to 650 °C": "self-limited growth"}}, "one_simulated_cycle": {"about": "Cycle 3 of rev-vdW-DF2's simulation at 325 °C, on each nm². Only the largest amounts are given.", "doses": [{"dose": "Ir(hfac)(CO)2", "gases_given_off_less_taken_up": {"CO(g)": 8.7, "Ir(hfac)(CO)2(g)": -3.9, "CF3CHO(g)": 3.2, "CO2(g)": 0.91, "HF(g)": 0.67, "CF2CO(g)": 0.063, "H2O(g)": 0.021}, "left_after_its_purge": {"O*": 3.4, "CF*": 2.3, "CC(CF3)O*": 1.8, "CF3CO*": 1.4, "CF2*": 0.45}}, {"dose": "H2O", "gases_given_off_less_taken_up": {"H2O(g)": -20, "H2(g)": 14, "HF(g)": 12, "CO2(g)": 11, "CF3CHO(g)": 0.2, "CO(g)": 0.03}, "left_after_its_purge": {"O*": 4.9}}]}, "simulated_window_up_to_400_°C": {"rev-vdW-DF2": "225 to 400 °C", "r²SCAN+rVV10": "250 to 400 °C", "optB88-vdW": "200 to 400 °C", "RPBE": "275 to 400 °C", "agreement": "All have one, and share 275 to 400 °C.", "rev-vdW-DF2, if every adsorbate crowds every other": "325 to 400 °C", "what the precursor's own deposition leaves of each window if its carbon can also become graphite with no barrier": {"rev-vdW-DF2": "225 to 400 °C", "r²SCAN+rVV10": "250 to 400 °C", "optB88-vdW": "200 to 400 °C", "RPBE": "275 to 400 °C"}, "caveat": "Within rev-vdW-DF2's window, a long dose of the precursor by itself favours solid C. It might go on decomposing on that solid, which the model can't show, so a real window may end far lower.", "solids_within_a_cycle": "At 325 °C rev-vdW-DF2 favours solid C after Ir(hfac)(CO)2, by 0.71 eV an atom. The model keeps such atoms on top, for another dose to remove, so a real film may be less pure, or that solid.", "self-limited growth, without the window's other conditions": {"rev-vdW-DF2": "150 to 400 °C", "r²SCAN+rVV10": "175 to 400 °C", "optB88-vdW": "175 to 400 °C", "RPBE": "175 to 400 °C"}}}